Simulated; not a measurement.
{"formula": "Sr4MnTaO8", "space_group": "Cmmm", "property": "infrared spectrum", "method": {"name": "r²SCAN+U (U = 1.7 eV on Mn), from the harmonic vibrations at Γ and the Born charges, with those charges from Berry phases, and with the electronic permittivity in HSE06", "program": "dft", "known_error": "In our tests of r²SCAN on 200 measured infrared and Raman lines of 41 crystals, half of the frequencies were within 1.6% and nine in ten within 7%, soft ones worst, but no intensity was compared with a measurement; none of those tests was on a magnet."}, "notes": ["In our tests HSE06's electronic permittivity was 5% below the measured one in MnO, and 7 to 25% below PBEsol+U's in four oxides.", "By symmetry, the optical modes are 6Ag + 5B1g + 2B2g + 5B3g, seen in Raman spectra alone; 7B1u + 6B2u + 7B3u, seen in infrared spectra alone; and Au, seen in neither.", "Only a few kinds of bond are examined in naming a mode's motion, so it may also stretch others.", "The magnetic order has less symmetry than the atoms, and the modes are averaged over its domains, so any splitting that it causes is left out.", "The lines are at their harmonic, transverse frequencies, and a negative one is imaginary. Stability away from Γ wasn't calculated. Intensities are areas, averaged over directions and for a mole of the formula as it's written. A relative one has the largest as 100, and is null where symmetry forbids the line. Brackets give the direction of the field that is absorbed. Only the main shares of the kinetic energy are given.", "The values leave out spin–orbit coupling.", "The remaining notes are on the crystal's structure and ground state.", "In our tests on oxides, the gap in r²SCAN with a U missed measured ones by 0.5 eV on average, and was about as often too wide as too narrow.", "r²SCAN+U can choose the wrong magnetic order, or give one to a crystal that really has none."], "caution": "Some of these results are doubtful; see the notes after them.", "structure": {"cell": {"a": 5.663, "b": 12.419, "c": 5.65}, "sites": [["Sr", "4i", 0, 0.3537, 0], ["Sr", "4j", 0, 0.1425, 0.5], ["Mn", "2a", 0, 0, 0], ["Ta", "2c", 0.5, 0, 0.5], ["O", "4i", 0, 0.1566, 0], ["O", "4j", 0, 0.3376, 0.5], ["O", "8o", 0.2557, 0, 0.2554]], "relaxed_in": "r²SCAN+U (U = 1.7 eV on Mn)", "starting_structure": "a guess, made by putting other elements into another crystal's structure, and relaxing or resizing it with learned potentials"}, "values": {"infrared_active_lines": 20, "strongest_line_cm-1": null, "as_calculated_for_the_unstable_structure": {"strongest_line_cm-1": 268, "its_intensity_km_per_mol": 1929, "total_intensity_km_per_mol": 12861, "highest_polar_longitudinal_frequency_cm-1": 736, "lines": [{"frequency_cm-1": -41, "symmetry": "B3g", "relative_intensity": null, "raman_active": true, "kinetic_energy": "O 73%, Sr 27%"}, {"frequency_cm-1": 61, "symmetry": "B1g", "relative_intensity": null, "raman_active": true, "kinetic_energy": "Sr 57%, O 43%"}, {"frequency_cm-1": 85, "symmetry": "B3u (∥ a)", "relative_intensity": 0, "raman_active": false, "kinetic_energy": "Sr 87%"}, {"frequency_cm-1": 92, "symmetry": "B2g", "relative_intensity": null, "raman_active": true, "kinetic_energy": "O 100%"}, {"frequency_cm-1": 101, "symmetry": "B3g", "relative_intensity": null, "raman_active": true, "kinetic_energy": "Sr 93%"}, {"frequency_cm-1": 103, "symmetry": "B1g", "relative_intensity": null, "raman_active": true, "kinetic_energy": "Sr 92%"}, {"frequency_cm-1": 104, "symmetry": "B1u (∥ c)", "relative_intensity": 0, "raman_active": false, "kinetic_energy": "Sr 82%"}, {"frequency_cm-1": 123, "symmetry": "B3u (∥ a)", "relative_intensity": 37, "raman_active": false, "kinetic_energy": "Sr 49%, O 37%"}, {"frequency_cm-1": 124, "symmetry": "B1u (∥ c)", "relative_intensity": 37, "raman_active": false, "kinetic_energy": "Sr 52%, O 34%"}, {"frequency_cm-1": 134, "symmetry": "B2u (∥ b)", "relative_intensity": 0, "raman_active": false, "kinetic_energy": "Sr 82%"}, {"frequency_cm-1": 136, "symmetry": "B3g", "relative_intensity": null, "raman_active": true, "kinetic_energy": "Sr 77%, O 23%"}, {"frequency_cm-1": 172, "symmetry": "Ag", "relative_intensity": null, "raman_active": true, "kinetic_energy": "Sr 100%"}, {"frequency_cm-1": 185, "symmetry": "B2u (∥ b)", "relative_intensity": 9, "raman_active": false, "kinetic_energy": "Sr 55%, Ta 36%"}, {"frequency_cm-1": 193, "symmetry": "B1g", "relative_intensity": null, "raman_active": true, "kinetic_energy": "O 54%, Sr 46%"}, {"frequency_cm-1": 193, "symmetry": "B3u (∥ a)", "relative_intensity": 1, "raman_active": false, "kinetic_energy": "O 68%, Mn 20%"}, {"frequency_cm-1": 210, "symmetry": "Ag", "relative_intensity": null, "raman_active": true, "kinetic_energy": "Sr 100%"}, {"frequency_cm-1": 212, "symmetry": "B1u (∥ c)", "relative_intensity": 2, "raman_active": false, "kinetic_energy": "O 71%, Ta 22%"}, {"frequency_cm-1": 222, "symmetry": "B3u (∥ a)", "relative_intensity": 0, "raman_active": false, "kinetic_energy": "O 82%"}, {"frequency_cm-1": 225, "symmetry": "B2u (∥ b)", "relative_intensity": 32, "raman_active": false, "kinetic_energy": "Mn 43%, O 27%, Ta 17%"}, {"frequency_cm-1": 242, "symmetry": "B1u (∥ c)", "relative_intensity": 6, "raman_active": false, "kinetic_energy": "O 73%, Mn 18%"}, {"frequency_cm-1": 254, "symmetry": "B3g", "relative_intensity": null, "raman_active": true, "kinetic_energy": "O 98%"}, {"frequency_cm-1": 254, "symmetry": "B1g", "relative_intensity": null, "raman_active": true, "kinetic_energy": "O 97%"}, {"frequency_cm-1": 268, "symmetry": "B3u (∥ a)", "relative_intensity": 100, "raman_active": false, "kinetic_energy": "O 66%, Ta 20%"}, {"frequency_cm-1": 271, "symmetry": "B1u (∥ c)", "relative_intensity": 94, "raman_active": false, "kinetic_energy": "O 60%, Mn 23%"}, {"frequency_cm-1": 281, "symmetry": "Au", "relative_intensity": null, "raman_active": false, "kinetic_energy": "O 100%"}, {"frequency_cm-1": 364, "symmetry": "B3u (∥ a)", "relative_intensity": 3, "raman_active": false, "kinetic_energy": "Mn 53%, O 30%"}, {"frequency_cm-1": 369, "symmetry": "B2u (∥ b)", "relative_intensity": 90, "raman_active": false, "kinetic_energy": "O 61%, Mn 31%"}, {"frequency_cm-1": 377, "symmetry": "B1u (∥ c)", "relative_intensity": 2, "raman_active": false, "kinetic_energy": "Mn 42%, O 41%"}, {"frequency_cm-1": 393, "symmetry": "B3g", "relative_intensity": null, "raman_active": true, "kinetic_energy": "O 100%"}, {"frequency_cm-1": 402, "symmetry": "B1g", "relative_intensity": null, "raman_active": true, "kinetic_energy": "O 99%"}, {"frequency_cm-1": 442, "symmetry": "Ag", "relative_intensity": null, "raman_active": true, "kinetic_energy": "O 100%"}, {"frequency_cm-1": 473, "symmetry": "B2u (∥ b)", "relative_intensity": 56, "raman_active": false, "kinetic_energy": "O 86%", "motion": "stretches Mn–O"}, {"frequency_cm-1": 514, "symmetry": "Ag", "relative_intensity": null, "raman_active": true, "kinetic_energy": "O 100%", "motion": "stretches Mn–O"}, {"frequency_cm-1": 520, "symmetry": "B2u (∥ b)", "relative_intensity": 42, "raman_active": false, "kinetic_energy": "O 97%", "motion": "stretches Ta–O"}, {"frequency_cm-1": 527, "symmetry": "B2g", "relative_intensity": null, "raman_active": true, "kinetic_energy": "O 100%", "motion": "stretches Ta–O and Mn–O"}, {"frequency_cm-1": 614, "symmetry": "Ag", "relative_intensity": null, "raman_active": true, "kinetic_energy": "O 100%", "motion": "stretches Ta–O"}, {"frequency_cm-1": 619, "symmetry": "B1u (∥ c)", "relative_intensity": 77, "raman_active": false, "kinetic_energy": "O 97%", "motion": "stretches Ta–O and Mn–O"}, {"frequency_cm-1": 620, "symmetry": "B3u (∥ a)", "relative_intensity": 77, "raman_active": false, "kinetic_energy": "O 97%", "motion": "stretches Ta–O and Mn–O"}, {"frequency_cm-1": 840, "symmetry": "Ag", "relative_intensity": null, "raman_active": true, "kinetic_energy": "O 100%", "motion": "stretches Ta–O and Mn–O"}]}}, "ground_state": {"method": "r²SCAN+U", "program": "dft", "energy_above_hull_meV_per_atom": 0, "magnetic_order": "antiferromagnetic"}, "notes_on_the_results": {"notes": ["The second strongest line, at 271 cm⁻¹, is 94% as strong as the strongest, so a small error could make them change places. No line or strength counts as a value, since the structure is unstable.", "The Born charges, as means over directions and each element's atoms, are 2.48 for Sr, 3.50 for Mn, 6.48 for Ta and −2.49 for O. A line's dipole needn't follow from the mean Born charges, since their principal values run from −4.27 to −1.46 for O.", "An imaginary frequency means that in r²SCAN+U the crystal would distort along that vibration. Moving the atoms along the vibration at 41i cm⁻¹ would lower the space group to C2/m."]}, "run_times": {"this_property": ["r²SCAN+U finite-difference Γ-point phonons with their ground state (28 atoms, 60 k-points, spin-polarised): 21 min on 16 vCPUs (AMD EPYC).", "r²SCAN+U single point with Berry-phase polarisation, 27 runs (28 atoms, 150 k-points, spin-polarised): 40 s to 2.1 min each on 16 vCPUs, summing to 42 min.", "HSE06 single point (28 atoms, 18 k-points, spin-polarised): 4.9 min on 16 vCPUs (AMD EPYC).", "HSE06 DFPT permittivity and Born charges with their ground state (28 atoms, 18 k-points, further k-points of its own for the field's response, spin-polarised): 8.0 min on 32 vCPUs (AMD EPYC).", "Together these used 22 vCPU-hours."]}}